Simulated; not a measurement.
{"formula": "LaMoO4Cl", "space_group": "P2_1/c", "property": "electric field gradients and quadrupole couplings", "method": {"name": "r²SCAN", "program": "dft", "known_error": "In our tests on 74 crystals, 83 quadrupole couplings of various elements lay typically 10% from the measured ones, and within 25% four times in five, though small ones can be far off."}, "notes": ["The gradients are for atoms at rest. Vzz is the tensor's principal value of largest size. A coupling is the size of eQVzz/h, for the isotope's tabulated quadrupole moment Q (Stone, IAEA, INDC(NDS)-0833, 2021). A site's number counts its element's sites in the structure's order.", "The remaining notes are on the crystal's structure and ground state.", "In a wide-gap oxide of Ti, V, Nb, Ta, Mo or W, the gap in r²SCAN is typically 0 to 15% below the measured edge of absorption, by our tests."], "caution": "Some of these results are doubtful; see the notes after them.", "values": {"sites": {"La1": {"Vzz_1e21_V_per_m2": -10.4, "asymmetry": 0.57, "isotope": "139La", "quadrupole_coupling_size_MHz": 51.8, "highest_NQR_line_MHz": 10.7}, "La2": {"Vzz_1e21_V_per_m2": -10.3, "asymmetry": 0.56, "isotope": "139La", "quadrupole_coupling_size_MHz": 51.5, "highest_NQR_line_MHz": 10.7}, "Mo1": {"Vzz_1e21_V_per_m2": 9.92, "asymmetry": 0.05, "isotope": "95Mo", "quadrupole_coupling_size_MHz": 5.28, "highest_NQR_line_MHz": 1.58}, "Mo2": {"Vzz_1e21_V_per_m2": 10.2, "asymmetry": 0.31, "isotope": "95Mo", "quadrupole_coupling_size_MHz": 5.4, "highest_NQR_line_MHz": 1.59}, "O1": {"Vzz_1e21_V_per_m2": 3.31, "asymmetry": 0.75, "isotope": "17O", "quadrupole_coupling_size_MHz": 2.05, "highest_NQR_line_MHz": 0.565}, "O2": {"Vzz_1e21_V_per_m2": 3.33, "asymmetry": 0.72, "isotope": "17O", "quadrupole_coupling_size_MHz": 2.06, "highest_NQR_line_MHz": 0.571}, "O3": {"Vzz_1e21_V_per_m2": -2.57, "asymmetry": 0.66, "isotope": "17O", "quadrupole_coupling_size_MHz": 1.59, "highest_NQR_line_MHz": 0.446}, "O4": {"Vzz_1e21_V_per_m2": 2.56, "asymmetry": 0.41, "isotope": "17O", "quadrupole_coupling_size_MHz": 1.58, "highest_NQR_line_MHz": 0.461}, "O5": {"Vzz_1e21_V_per_m2": 2.54, "asymmetry": 0.42, "isotope": "17O", "quadrupole_coupling_size_MHz": 1.57, "highest_NQR_line_MHz": 0.456}, "O6": {"Vzz_1e21_V_per_m2": -2.78, "asymmetry": 0.54, "isotope": "17O", "quadrupole_coupling_size_MHz": 1.72, "highest_NQR_line_MHz": 0.491}, "O7": {"Vzz_1e21_V_per_m2": 3.19, "asymmetry": 0.7, "isotope": "17O", "quadrupole_coupling_size_MHz": 1.98, "highest_NQR_line_MHz": 0.55}, "O8": {"Vzz_1e21_V_per_m2": 3.38, "asymmetry": 0.83, "isotope": "17O", "quadrupole_coupling_size_MHz": 2.09, "highest_NQR_line_MHz": 0.569}, "Cl1": {"Vzz_1e21_V_per_m2": -2.66, "asymmetry": 0.85, "Vzz_axis": "at 70° to its shortest bond (to La)", "isotope": "35Cl", "quadrupole_coupling_size_MHz": 5.26, "highest_NQR_line_MHz": 2.93}, "Cl2": {"Vzz_1e21_V_per_m2": -2.74, "asymmetry": 0.73, "Vzz_axis": "at 75° to its shortest bond (to La)", "isotope": "35Cl", "quadrupole_coupling_size_MHz": 5.41, "highest_NQR_line_MHz": 2.94}}}, "structure": {"cell": {"a": 19.237, "b": 5.837, "c": 8.022, "beta": 90.04}, "sites": [["La", "4e", 0.1045, 0.199, 0.1273], ["La", "4e", 0.3956, 0.7002, 0.3781], ["Mo", "4e", 0.1789, 0.7477, 0.4127], ["Mo", "4e", 0.3212, 0.2435, 0.6618], ["O", "4e", 0.1332, 0.0175, 0.4012], ["O", "4e", 0.1357, 0.0101, 0.8462], ["O", "4e", 0.1728, 0.6857, 0.6282], ["O", "4e", 0.2321, 0.2402, 0.6205], ["O", "4e", 0.2681, 0.7337, 0.8741], ["O", "4e", 0.327, 0.1841, 0.8777], ["O", "4e", 0.3641, 0.5182, 0.651], ["O", "4e", 0.3673, 0.5095, 0.0969], ["Cl", "4e", 0.0117, 0.7393, 0.6244], ["Cl", "4e", 0.4882, 0.2401, 0.8727]], "relaxed_in": "r²SCAN", "starting_structure": "a calculated one from the Materials Project"}, "ground_state": {"method": "r²SCAN", "program": "dft", "energy_above_hull_meV_per_atom": 0, "magnetic_order": "none"}, "notes_on_the_results": {"notes": ["By Löwdin's projections, Cl1's p orbital along the axis of Vzz holds 1.86 electrons, and the two across it 1.81 each on average; Cl2's p orbital along the axis of Vzz holds 1.87 electrons, and the two across it 1.81 each on average. These counts move charge from anions to cations, so they compare only between sites with like neighbours, and to about 0.03 electron. In our tests an imbalance of under 0.2 electron followed the gradient poorly.", "Where the asymmetry is near 1, Vzz's sign and axis say little.", "The remaining notes are on the crystal's structure and ground state.", "Learned potentials relaxed some other structures of this formula and put them higher, and DFT didn't calculate them, so one may still be lower."]}, "run_times": {"this_property": ["r²SCAN single point with electric field gradients (56 atoms, 48 k-points): 44 s on 16 vCPUs (Intel Xeon).", "r²SCAN single point (56 atoms, 48 k-points): 55 s on 16 vCPUs (AMD EPYC).", "Together these used 26 vCPU-minutes."]}}